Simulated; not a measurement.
{"compound": "Al2(C17H32N3)2(OMe)2(Me)2", "formula": "C38H76Al2N6O2", "g_per_mol": 703.0, "ligands_with_charges_guessed_from_their_bond_lengths": {"C17H32N3": "CCN(CC)C(=NC1CCCCC1)[N-]C1CCCCC1, bound by 2 N", "OMe": "C[O-], bound by 1 O to 2 metal atoms", "Me": "[CH3-], bound by 1 C"}, "crystal": "The start is a measured structure (at 200 K, Han et al., 2016, doi:10.1039/C6RA18367K; COD 7226852). As it's used here, it's in C2/c and is made of molecules, with 2 C38H76Al2N6O2 in a primitive cell.", "method": "Plane-wave PAW DFT in VASP 6.6.1, at 520 eV, without spin–orbit coupling. rev-vdW-DF2 relaxed the crystal, with its cell and in its starting symmetry unless a mode at Γ proved clearly unstable, and the free molecule. r²SCAN-D4, r²SCAN+rVV10 and, in all but the dearest crystals, PBE0-D4 are single points on those structures. The compound is taken to stay this crystal and to evaporate whole: melting, other crystal forms, the loss of a ligand and decomposition weren't calculated, so a value doesn't show that it can be sublimed. Each molecule is in a cube that keeps it over 9 Å from its images, with a dipole correction. The crystal's k-mesh is 2×2×1 for its energies, in a primitive cell of 11.9×12.6×15.1 Å, and repeats over at least 10.5 Å for its relaxation. PBE0's exact exchange is cut off at 7 Å in both phases. No other size of molecule was tried in the vapour. Every method shares rev-vdW-DF2's harmonic vibrations. The crystal has no thermal expansion or disorder, which overstates the entropy of sublimation and the pressure. The gas is ideal, with one conformer and any mirror image. Above its melting point the real pressure is the liquid's, which is lower. The vibrations come from finite differences, of 0.007 Å in the gas and 0.007 Å in the crystal, in a cell of 248 atoms at one k-point, with Phonopy and no dipole–dipole correction. Imaginary modes count as real, and none as under 8 cm⁻¹. By our own approximation, each group that can turn has a weak further spring, so that its entropy tends to a free rotor's and doesn't grow without limit.", "known_errors": ["In a check against measurements, rev-vdW-DF2 met our marks for enthalpies and temperatures, but missed our mark for changes between like compounds. They're mostly halides, carbonyls, cyclopentadienyls and β-diketonates, with no amide or alkoxide. Some vibrations, single points and gases' shapes were redone after its first scores.", "On 69 measured crystals the enthalpy's mean error was 13% in rev-vdW-DF2, 13% in r²SCAN-D4, 19% in r²SCAN+rVV10 and 11% in PBE0-D4, with biases of +8%, +3%, +17% and +3%. Part of that is the measurements', as two of one compound differ by 13% on average, in the 39 that have several. In rev-vdW-DF2 the change between 92 like pairs was off by 14 kJ/mol (81% of its mean size), with the right sign in 40 of the 53 changes of 10 kJ/mol or more.", "On 29, the kelvins at which a measured pressure is reached were off by 8%, 12%, 8% and 12%, in that order of methods, and the pressures by a mean 1.0, 1.6, 1.0 and 1.7 powers of ten. For the 16 metal-organics, hypothetical packings included, log10 of the calculated pressure over the measured one averaged +1.2, +1.9, +0.1 and +2.4, and 9 M(acac)3's entropies of sublimation were 12 to 20% too high, which r²SCAN+rVV10's high enthalpies offset.", "Hypothetical packings were off by 24% in 25 enthalpies and 15% in 6 temperatures, in rev-vdW-DF2. The worst temperature, ZrBr4's, was off by -44%.", "A second DFT program, our DFT code, repeated 44 early crystals' static energies on the same structures. It differed by a mean 1.5% in r²SCAN+rVV10, but was always lower in rev-vdW-DF2: by 4 to 7% for compounds with carbon, and by up to 18% for halides.", "In small crystals, 680 eV (six tested) or finer grids (five) moved the static energies by 0.6% at most. Another 3 Å on the least vacuum and the mesh's least repeat (eleven) moved them by up to 0.3%, or 2% in SbI3. A larger cell for the vibrations moved six crystals' entropies by up to 1.6%, and their lowest optical modes by up to 7%, but in 39 whose first cell had forces of over 0.04 eV/Å it moved the entropy by up to 6%, and in 17 of those a low mode by 10 to 58%. ", "For a random 30 early molecules of over 35 atoms, a longer search of the gas's shapes, from another seed, gained at most 0.6 kJ/mol (0.3% of the static energy). "], "spin": {"net_unpaired_electrons": "0", "about": "No other spin of the crystal's own molecule was calculated. The monomer's spin was chosen separately."}, "sublimation": [{"change": "Al2(C17H32N3)2(OMe)2(Me)2, crystal → Al2(C17H32N3)2(OMe)2(Me)2, gas", "static_energy_kJ_per_mol": {"rev-vdW-DF2": 215.6, "r²SCAN-D4": 183.1, "r²SCAN+rVV10": 219.6, "PBE0-D4": 169.3, "range": "50.3 kJ/mol, 26% of their mean size"}, "enthalpy_at_298_K_kJ_per_mol": {"rev-vdW-DF2": 215.5, "r²SCAN-D4": 183.1, "r²SCAN+rVV10": 219.5, "PBE0-D4": 169.2, "range": "50.3 kJ/mol, 26% of their mean size"}, "entropy_at_298_K_and_1_bar_J_per_mol_K": 316, "zero_point_change_kJ_per_mol": -0.9}, {"change": "1/2 Al2(C17H32N3)2(OMe)2(Me)2, crystal → AlC19H38N3O (the monomer), gas", "static_energy_kJ_per_mol": {"rev-vdW-DF2": 179.3, "r²SCAN-D4": 167.2, "r²SCAN+rVV10": 188.0, "PBE0-D4": 157.4, "range": "30.6 kJ/mol, 18% of their mean size"}, "enthalpy_at_298_K_kJ_per_mol": {"rev-vdW-DF2": 175.5, "r²SCAN-D4": 163.4, "r²SCAN+rVV10": 184.2, "PBE0-D4": 153.6, "range": "30.6 kJ/mol, 18% of their mean size"}, "entropy_at_298_K_and_1_bar_J_per_mol_K": 273, "zero_point_change_kJ_per_mol": -4.8}], "vapour_pressure_over_the_crystal": {"°C": [25, 225, 275, 325], "K_at_which_it_is_133_Pa_(1_Torr)": {"rev-vdW-DF2": 538, "r²SCAN-D4": 489, "r²SCAN+rVV10": 565, "PBE0-D4": 454, "range": "111 K, 22% of their mean size"}}, "parts_of_the_first_static_energy_kJ_per_mol": {"parting_the_rigid_molecules_in_rev-vdW-DF2": 225.5, "their_relaxing_in_the_gas_in_rev-vdW-DF2": -9.9, "the_D4_term_of_r²SCAN-D4": 135.7, "the_D4_term_of_PBE0-D4": 207.2}, "in_rev-vdW-DF2": {"mean_bonds_Å": {"measured": {"Al–N": 1.993, "Al–O": 1.873, "Al–C": 1.974}, "relaxed_crystal": {"Al–N": 2.005, "Al–O": 1.89, "Al–C": 1.987}, "gas": {"Al–N": 2.001, "Al–O": 1.898, "Al–C": 1.993}}, "crystal": {"density_g_per_cm3": 1.133, "short_contacts_between_molecules_Å": {"H···H": 2.08, "C···H": 2.76, "C···C": 3.4}, "lowest_optical_modes_at_Γ_cm-1": "3 14 30 32 33 35 42 45 46 46 47 48", "space_group": "C2/c", "hall_symbol": "-C 2yc", "cell_Å_and_degrees": [27.363, 12.631, 11.929, 90.0, 91.61, 90.0], "fractional_sites": "Al 0.7955 0.7250 0.9397; O 0.7366 0.8091 0.9306; N 0.9284 0.8006 0.0036; N 0.8439 0.8397 0.9456; N 0.8628 0.6750 0.9962; C 0.7185 0.8619 0.8324; C 0.9429 0.8838 0.1900; C 0.5056 0.3293 0.9051; C 0.9472 0.7840 0.1183; C 0.9547 0.8719 0.9302; C 0.8062 0.1720 0.9585; C 0.9179 0.3721 0.8935; C 0.8417 0.1337 0.8703; C 0.8142 0.1115 0.0688; C 0.9427 0.4712 0.8477; C 0.9047 0.3874 0.0164; C 0.8380 0.0139 0.8529; C 0.8097 0.9919 0.0499; C 0.9099 0.5683 0.8613; C 0.8717 0.4841 0.0300; C 0.8463 0.9539 0.9633; C 0.8955 0.5844 0.9841; C 0.7862 0.6398 0.8008; C 0.8795 0.7736 0.9822; H 0.7224 0.9485 0.8412; H 0.7392 0.8358 0.7593; H 0.6794 0.8436 0.8176; H 0.9665 0.9478 0.1601; H 0.9535 0.8676 0.2781; H 0.9049 0.9120 0.1875; H 0.5297 0.3282 0.9806; H 0.5233 0.3796 0.8426; H 0.5033 0.2480 0.8718; H 0.9854 0.7559 0.1173; H 0.9256 0.7200 0.1551; H 0.9581 0.9533 0.9652; H 0.9326 0.8788 0.8518; H 0.7682 0.1590 0.9272; H 0.8102 0.2582 0.9722; H 0.8842 0.3558 0.8430; H 0.9417 0.3022 0.8844; H 0.8795 0.1539 0.8986; H 0.8351 0.1758 0.7900; H 0.7880 0.1380 0.1314; H 0.8511 0.1302 0.1047; H 0.9514 0.4604 0.7585; H 0.9780 0.4837 0.8936; H 0.9387 0.3987 0.0676; H 0.8868 0.3159 0.0494; H 0.8013 0.9934 0.8181; H 0.8645 0.9858 0.7915; H 0.8157 0.9479 0.1290; H 0.7723 0.9724 0.0194; H 0.9281 0.6407 0.8311; H 0.8762 0.5584 0.8094; H 0.8632 0.4959 0.1189; H 0.8363 0.4710 0.9845; H 0.8832 0.9749 0.9971; H 0.9300 0.5972 0.0338; H 0.7927 0.5549 0.8182; H 0.8118 0.6629 0.7350; H 0.7489 0.6459 0.7639"}, "gas": {"Al2(C17H32N3)2(OMe)2(Me)2": {"search": "The learned potential OrbMol-v2 relaxed 40 shaken starts, with any groups turned, and no other isomer tried. DFT relaxed the shape that it has in the crystal's start, and the potential's lowest. The second ended lower, by 0.5 kJ/mol.", "ligand_atoms_at_bonding_distance": "Al has 1 C and 2 N and 2 O (×2)", "dipole_D": 0.61, "symmetry_within_0.3_Å": {"symmetry_number": 1, "is_chiral": true}, "lowest_modes_cm-1": "11 15 21 23 30 35 40 44 46 49 54 58", "structure_Å": "Al -1.320 -0.351 0.502; Al 1.400 0.046 -0.657; O -0.300 -0.520 -1.138; O 0.411 0.088 1.011; N -3.012 -2.867 2.794; N 2.705 2.967 -2.729; N -1.876 -2.188 0.782; N -2.041 -0.675 2.399; N 1.861 1.951 -0.702; N 1.978 0.676 -2.520; C -0.890 -0.600 -2.432; C 1.019 -0.067 2.289; C -1.405 -2.835 4.701; C -5.389 -3.625 2.637; C 1.502 4.634 -4.129; C 4.935 4.034 -3.012; C -2.857 -2.949 4.246; C -3.943 -3.809 2.171; C 2.180 3.264 -4.060; C 3.688 3.874 -2.141; C 0.083 -5.321 -1.449; C -4.408 2.444 4.227; C 0.171 4.705 2.163; C 4.534 -1.892 -4.884; C -1.448 -5.272 -1.454; C 0.637 -4.950 -0.071; C -5.035 1.053 4.100; C -2.920 2.336 4.568; C 1.695 4.650 2.010; C -0.519 4.553 0.804; C 5.119 -0.581 -4.349; C 3.071 -1.709 -5.298; C -1.960 -3.901 -1.002; C 0.124 -3.579 0.374; C -4.291 0.205 3.064; C -2.171 1.481 3.542; C 2.137 3.362 1.307; C -0.078 3.263 0.108; C 4.275 -0.045 -3.190; C 2.224 -1.142 -4.154; C -1.411 -3.514 0.377; C -2.793 0.086 3.393; C 1.448 3.194 -0.052; C 2.809 0.166 -3.613; C -2.689 0.938 -0.167; C 2.803 -1.290 -0.199; C -2.331 -1.931 2.035; C 2.191 1.898 -2.009; H -1.984 -0.678 -2.334; H -0.642 0.292 -3.030; H -0.519 -1.491 -2.967; H 0.645 0.695 2.992; H 2.110 0.046 2.193; H 0.803 -1.063 2.712; H -0.791 -3.617 4.225; H -1.344 -2.960 5.792; H -0.975 -1.858 4.438; H -5.487 -3.730 3.728; H -6.028 -4.389 2.170; H -5.773 -2.635 2.350; H 0.692 4.705 -3.386; H 2.210 5.456 -3.946; H 1.069 4.787 -5.129; H 4.704 4.510 -3.977; H 5.668 4.671 -2.496; H 5.404 3.059 -3.215; H -3.245 -3.939 4.538; H -3.487 -2.206 4.775; H -3.617 -4.848 2.376; H -3.892 -3.656 1.086; H 2.976 3.199 -4.826; H 1.443 2.483 -4.293; H 3.254 4.874 -1.942; H 3.969 3.450 -1.165; H 0.471 -4.604 -2.198; H 0.438 -6.320 -1.754; H -4.523 2.982 3.266; H -4.937 3.039 4.990; H -0.157 3.884 2.828; H -0.133 5.648 2.648; H 4.594 -2.662 -4.091; H 5.130 -2.264 -5.734; H -1.836 -6.052 -0.770; H -1.840 -5.512 -2.456; H 1.740 -4.952 -0.083; H 0.327 -5.719 0.663; H -6.102 1.132 3.830; H -4.998 0.548 5.085; H -2.812 1.882 5.572; H -2.462 3.339 4.627; H 2.030 5.524 1.417; H 2.185 4.733 2.994; H -1.617 4.558 0.923; H -0.267 5.424 0.169; H 6.163 -0.727 -4.025; H 5.144 0.166 -5.166; H 3.026 -1.014 -6.160; H 2.646 -2.665 -5.646; H -1.645 -3.131 -1.728; H -3.065 -3.880 -0.984; H 0.499 -3.326 1.382; H 0.504 -2.803 -0.312; H -4.735 -0.802 3.001; H -4.391 0.663 2.064; H -1.112 1.376 3.834; H -2.183 1.983 2.558; H 1.883 2.492 1.937; H 3.233 3.344 1.171; H -0.555 3.166 -0.884; H -0.406 2.394 0.702; H 4.686 0.906 -2.810; H 4.301 -0.761 -2.352; H 1.190 -0.966 -4.494; H 2.170 -1.876 -3.327; H -1.761 -4.267 1.110; H -2.711 -0.395 4.392; H 1.738 4.052 -0.687; H 2.820 0.884 -4.459; H -2.901 1.763 0.533; H -3.651 0.413 -0.322; H -2.423 1.405 -1.131; H 2.917 -2.054 -0.989; H 3.792 -0.809 -0.088; H 2.606 -1.836 0.738"}, "AlC19H38N3O (the monomer)": {"search": "The learned potential OrbMol-v2 relaxed 64 shaken starts, with its groups turned and its ligands swung about the metal. DFT relaxed the shape that it has in the crystal's start, and the potential's lowest. They ended within 0.3 kJ/mol. A longer search with the potential, from another seed, then proposed a form. DFT relaxed that, which lowered it by 2.9 kJ/mol.", "net_unpaired_electrons": 0, "ligand_atoms_at_bonding_distance": "Al has 1 C and 2 N and 1 O", "dipole_D": 5.76, "symmetry_within_0.3_Å": {"symmetry_number": 1, "is_chiral": true}, "lowest_modes_cm-1": "27 38 43 49 55 62 70 77 88 91 101 110", "structure_Å": "Al 0.700 0.352 1.632; O 2.334 -0.085 2.000; N -0.877 -0.276 -1.706; N 0.419 1.067 -0.151; N -0.273 -0.924 0.542; C 3.234 -0.886 1.272; C -2.183 1.843 -1.895; C -2.224 -2.197 -2.612; C -1.279 0.827 -2.584; C -0.845 -1.611 -2.313; C 3.762 3.081 -1.970; C -3.407 -2.994 2.650; C 2.811 3.868 -1.063; C 2.994 2.065 -2.821; C -3.800 -2.167 1.422; C -2.059 -3.690 2.437; C 1.970 2.930 -0.194; C 2.157 1.130 -1.943; C -2.701 -1.162 1.059; C -0.966 -2.683 2.067; C 1.189 1.921 -1.046; C -1.352 -1.864 0.830; C -0.249 1.220 3.113; C -0.260 -0.049 -0.497; H 2.729 -1.509 0.504; H 3.774 -1.569 1.953; H 3.994 -0.266 0.755; H -2.454 2.642 -2.602; H -1.687 2.301 -1.027; H -3.109 1.362 -1.544; H -2.117 -3.192 -3.070; H -2.787 -1.568 -3.319; H -2.824 -2.299 -1.697; H -1.828 0.367 -3.420; H -0.400 1.325 -3.035; H -0.274 -2.267 -1.642; H -0.262 -1.542 -3.253; H 4.499 2.543 -1.343; H 4.336 3.767 -2.615; H -3.334 -2.324 3.528; H -4.190 -3.735 2.881; H 2.141 4.486 -1.691; H 3.376 4.567 -0.426; H 3.689 1.478 -3.444; H 2.328 2.607 -3.520; H -4.752 -1.640 1.599; H -3.973 -2.849 0.567; H -2.160 -4.435 1.624; H -1.767 -4.250 3.340; H 2.627 2.368 0.497; H 1.260 3.501 0.429; H 1.599 0.410 -2.567; H 2.820 0.535 -1.289; H -2.979 -0.586 0.160; H -2.574 -0.433 1.880; H -0.004 -3.191 1.881; H -0.802 -1.987 2.912; H 0.516 2.512 -1.703; H -1.481 -2.586 -0.001; H 0.324 2.078 3.503; H -0.409 0.538 3.965; H -1.238 1.601 2.807"}}}, "run_times": ["r²SCAN single point on a molecule, to choose its spin, in VASP (124 atoms): 182 s on 32 vCPUs (AMD EPYC).", "rev-vdW-DF2 relaxation of a crystal and its cell in VASP (248 atoms): 636 s on 32 vCPUs (AMD EPYC).", "rev-vdW-DF2 force constants of a crystal by finite differences in VASP, 10 runs (248 atoms): 2,159 to 3,244 s each on 32 vCPUs (AMD EPYC, Intel Xeon).", "phonons and free energies from the force constants, in Phonopy (248 atoms): 16 s on 4 vCPUs (AMD EPYC).", "single points on a crystal, up to r²SCAN+rVV10, in VASP (248 atoms): 1,365 s on 32 vCPUs (AMD EPYC).", "single points on a crystal, up to PBE0, in VASP (248 atoms): 9,652 s on 32 vCPUs (AMD EPYC).", "rev-vdW-DF2 single point on a molecule in its crystal's shape, in VASP (124 atoms): 488 s on 32 vCPUs (AMD EPYC).", "a search of a molecule's shapes, with the learned potential OrbMol-v2, 4 runs (62 to 124 atoms): 235 to 869 s each on 8 vCPUs (AMD EPYC, Intel Xeon).", "rev-vdW-DF2 relaxation of a molecule in VASP, 2 runs (124 atoms): 1,596 to 3,782 s each on 32 vCPUs (AMD EPYC).", "rev-vdW-DF2 force constants of a molecule by finite differences in VASP, 54 runs (124 atoms): 1,325 to 4,015 s each on 32 vCPUs (AMD EPYC, Intel Xeon).", "single points on a molecule, up to r²SCAN+rVV10, in VASP (124 atoms): 1,523 s on 32 vCPUs (AMD EPYC).", "single points on a molecule, up to PBE0, in VASP (124 atoms): 6,756 s on 32 vCPUs (AMD EPYC).", "r²SCAN single point on a molecule, to choose its spin, in VASP (62 atoms): 61 s on 16 vCPUs (AMD EPYC).", "rev-vdW-DF2 relaxation of a molecule in VASP, 3 runs (62 atoms): 895 to 1,691 s each on 16 vCPUs (AMD EPYC, Intel Xeon).", "rev-vdW-DF2 force constants of a molecule by finite differences in VASP, 12 runs (62 atoms): 2,026 to 3,858 s each on 16 vCPUs (AMD EPYC, Intel Xeon).", "single points on a molecule, up to r²SCAN+rVV10, in VASP (62 atoms): 612 s on 16 vCPUs (Intel Xeon).", "single points on a molecule, up to PBE0, in VASP (62 atoms): 1,231 s on 16 vCPUs (AMD EPYC)."]}